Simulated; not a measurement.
{"formula": "PdCr6S8", "space_group": "R-3", "property": "refractive index and optical absorption", "method": {"name": "r²SCAN by independent particles, moved to HSE06's gap, without excitons, local fields, phonons or spin–orbit coupling", "program": "dft", "known_error": "We have no test on magnets, and in our tests on 54 other crystals with direct gaps over 1.2 eV, it missed the refractive index measured below the gap by 3% on average."}, "notes": ["In a magnet one shift for all transitions is crude, and those within an ion's own shell, which colour many such crystals, are missing.", "HSE06 can open a false gap in a magnetic chalcogenide, pnictide or intermetallic compound of V, Cr, Fe, Co or Ni that is really a metal, or make a real gap far too wide: in one of our tests three times the measured one.", "The onsets share the error of HSE06's gap. In our tests on 44 magnetic insulators of 3d metals, HSE06 missed the measured gap, mostly an edge of absorption, by 0.7 eV on average, and was usually too wide.", "Coordinates of k are in the reciprocal axes of the conventional cell.", "The remaining notes are on the crystal's structure and ground state.", "r²SCAN can choose the wrong magnetic order, or give one to a crystal that really has none."], "caution": "The crystal's structure or ground state is in some doubt; see the notes after the results.", "structure": {"cell": {"a": 9.531, "c": 10.254}, "sites": [["Pd", "3a", 0, 0, 0], ["Cr", "18f", 0.0167, 0.1865, 0.3801], ["S", "6c", 0, 0, 0.224], ["S", "18f", 0.0369, 0.4018, 0.2598]], "relaxed_in": "r²SCAN", "starting_structure": "a calculated one from the Alexandria database"}, "values": {"refractive_index_at_long_wavelengths": 3.89, "electronic_permittivity": 15.1, "refractive_index_at_589_nm": 3.47, "refractive_index_at_589_nm_by_polarisation": {"across c": 3.26, "along c": 3.87}, "birefringence_at_long_wavelengths": 0.081, "birefringence_at_589_nm": 0.615, "abbe_number": null, "onset_of_direct_absorption_at_1_per_μm_eV": 0.87, "onset_above_band_gap_eV": 0.32, "onset_of_direct_absorption_at_10_per_μm_eV": 0.92, "direct_absorption_at_589_nm_per_μm": 29, "efficiency_of_an_ideal_solar_cell_0.5_μm_thick_by_direct_absorption_percent": 13.5}, "ground_state": {"method": "r²SCAN", "program": "dft", "energy_above_hull_meV_per_atom": 149, "magnetic_order": "antiferromagnetic"}, "notes_on_the_results": {"notes": ["Every transition is moved up by 0.41 eV, which makes the least direct gap 0.86 eV, as in HSE06. The band gap in HSE06 is 0.55 eV, and without phonons nothing is absorbed between the two.", "The transition across r²SCAN's least direct gap, at a point near k = (0, 0, 0.08), is weak: its Kane energy 2|p|²/m is 0.04 eV, as a mean over polarisations (0.06 across c and 0.00 along c). The first transition at that point whose mean Kane energy is 1 eV or more lies 1.59 eV higher. But absorption is strong just above that gap, so the transition across the least direct gap doesn't describe the edge.", "The polarisations' onsets lie close together: their spread, from where one reaches 1 per μm to where all do, is 0.03 eV.", "Up to 8 eV, the mean ε₂, smoothed by 0.1 eV, has peaks of 9.3 at 1.0 eV, 13 at 1.6 eV and 15 at 2.5 eV.", "Light of 589 nm lies above the direct gap, so the index there is the real part of a complex one, which we haven't tested and which can change fast with the wavelength. The mean index doesn't rise from 656 nm to 486, where it is 3.85 and 3.31, so it has no Abbe number.", "Sunlight (AM1.5G) offers 64.7 mA/cm² above the band gap of 0.55 eV, of which a film 500 nm thick on a mirror, with no reflection at its front, absorbs 51.9 by direct transitions. With only the radiative loss of a perfect absorber with that gap, a film's efficiency would be 13.5%.", "The remaining notes are on the crystal's structure and ground state.", "Calculated moments can open a gap as narrow as this crystal's in one that is really a metal, as r²SCAN's do in TaSe₂, though a real gap may also be wider."]}, "run_times": {"this_property": ["HSE06 single point with band energies, 4 runs (15 atoms, 32 k-points, spin-polarised): from 80 s (bands at 7 k-points) to 87 s (bands at 6 k-points) on 16 vCPUs (AMD EPYC), summing to 5.5 min.", "PBEsol+U single point, 2 runs (15 atoms, 3×3×3 k-mesh, spin-polarised): 12 to 13 s each on 4 vCPUs (AMD EPYC).", "PBEsol+U search for the lowest filling of the orbitals (15 atoms, 3×3×3 k-mesh, spin-polarised, light settings): 15 s on 4 vCPUs (AMD EPYC).", "r²SCAN single point with independent-particle optics (15 atoms, 160 k-points, 164 bands, k·p interpolation between the k-points, spin-polarised): 67 s on 16 vCPUs (AMD EPYC).", "r²SCAN single point with independent-particle optics (15 atoms, 160 k-points, 1 k-point for the optics, 54 empty bands, spin-polarised): 57 s on 16 vCPUs (AMD EPYC).", "Together these used 2.1 vCPU-hours."]}}